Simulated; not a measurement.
{"formula": "MgPd3", "space_group": "I4/mmm", "property": "surface energy and work function", "of": {"face": "(1 0 1)", "terminations": ["Pd, with Mg at 0.47 Å, Pd at 0.95 Å and Pd at 1.43 Å beneath it as cut", "Mg, with Pd at 0.48 Å and Pd at 0.96 Å beneath it as cut"]}, "method": {"name": "r²SCAN on a slab", "program": "dft", "known_error": "In our r²SCAN tests, work functions were 0.2 eV too low on average and up to 0.7 (37 faces of 16 crystals), and five elements' mean surface energies within 21% of measurement; compounds' are untested."}, "notes": ["The surface stress is rough: in our test on one face of a metal, it went from 0.8 to 1.9 N/m with the mesh and the thickness.", "The cut breaks 31.4 Mg–Pd (2.76 to 2.80 Å) and 25.1 Pd–Pd (2.78 to 2.79 Å) bonds per nm², for the two new faces together.", "The slab's two sides differ, so its energy and stress are their means, and any pair of numbers is in the order of the terminations.", "The slab is bare and stoichiometric. A learned potential (PET-OMat) chose its cut and starting positions, from which r²SCAN relaxed it, with its middle held. A reconstruction may have been missed, and no other thickness was tried."], "structure": {"cell": {"a": 3.93, "c": 15.742}, "sites": [["Mg", "4e", 0, 0, 0.1234], ["Pd", "4c", 0, 0.5, 0], ["Pd", "4d", 0, 0.5, 0.25], ["Pd", "4e", 0, 0, 0.3746]], "relaxed_in": "r²SCAN", "starting_structure": "a calculated one from the Materials Project", "slab": {"atoms": 24, "thickness_A": 11.4, "surface_cell": {"a": 3.93, "b": 8.35, "gamma": 103.6}}}, "values": {"mean_surface_energy_J_per_m2": 1.67, "work_function_eV": [4.29, 4.0], "mean_tensile_surface_stress_averaged_over_directions_N_per_m": 1.5, "outer_atoms_move_out_from_slab_middle_A": [{"Pd": -0.13}, {"Mg": -0.19}]}, "ground_state": {"method": "r²SCAN", "program": "dft", "energy_above_hull_meV_per_atom": 0, "magnetic_order": "none"}, "notes_on_the_results": {"notes": ["Another cut of this face gives 1.66 J/m²."]}, "run_times": {"this_property": ["The learned potential PET-OMat, first guess at the structure, which DFT may not use (8 atoms): 10 s on 4 vCPUs (AMD EPYC).", "The learned potential PET-OMat, screening and relaxations of candidate slabs, 3 runs (at most 112 atoms): from 37 s (1 face) to 1.8 min (14 faces) on 16 vCPUs, summing to 3.0 min.", "r²SCAN relaxation in a fixed cell, 5 runs (cell with vacuum): from 15 s (16 atoms, 100 k-points, 5 steps) to 78 s (48 atoms, 25 k-points, 4 steps) on 16 vCPUs (AMD EPYC), summing to 3.7 min.", "r²SCAN single point, 5 runs: from 50 s (8 atoms, 1,740 k-points) to 94 s (24 atoms, 98 k-points, cell with vacuum) on 16 vCPUs (AMD EPYC), summing to 6.3 min.", "r²SCAN single point, 4 runs: from 52 s (16 atoms, 196 k-points, cell with vacuum) to 1.8 min (8 atoms, 1,666 k-points) on 4 vCPUs (AMD EPYC), summing to 4.6 min.", "Together these used 3.8 vCPU-hours.", "These runs were for 5 cuts of its faces together."]}}